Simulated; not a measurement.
{"material": "amorphous Si₇₅Zr₂₅ oxynitride with 14% N", "nominal_atomic_percent": {"N": 9.12, "O": 56.03, "Si": 26.14, "Zr": 8.71}, "how_its_cells_were_made": "The learned potential PET-MAD-S 1.6 cooled 6 melts of about 100 atoms (starting temperature 3800 to 4500 K) at 83 to 99 K/ps, with its pressure corrected to DFT's, to 45% of their starting temperature, and then to 300 K in a few ps. VASP, in r²SCAN+rVV10 without spin, then relaxed each glass's atoms and volume at 0 K. Springs kept the hot anions from pairing. So fast a quench leaves more disorder than a real glass has, and the composition may really crystallise or unmix.", "cell": "Number 2 of 6. One cell's values scatter about the glass's.", "atoms_in_the_cell": {"N": 8, "O": 54, "Si": 25, "Zr": 8}, "structure": {"method": "A learned potential's quench, last relaxed in r²SCAN+rVV10 by our DFT code.", "cubic_cell_side_angstrom": 10.852, "positions_angstrom": {"N": [[3.55, 7.7, 5.43], [9.21, 5.64, 8.85], [7.17, 5.19, 7.48], [0.77, 10.75, 3.67], [3.68, 6.55, 3.28], [0.42, 0.91, 8.53], [3.77, 9.69, 7.64], [3.12, 1.3, 2.67]], "O": [[0.27, 6.27, 6.94], [9.29, 1.82, 10.68], [9.02, 0.42, 3.02], [6.57, 7.88, 0.93], [1.45, 8.0, 3.62], [6.7, 1.24, 10.54], [1.81, 1.9, 5.17], [4.32, 8.65, 10.31], [2.95, 4.9, 5.48], [5.44, 5.67, 5.37], [1.0, 6.22, 9.49], [8.34, 0.92, 8.13], [6.78, 9.7, 9.14], [9.77, 0.43, 5.55], [5.25, 2.36, 6.27], [7.84, 9.68, 4.83], [9.2, 9.93, 9.83], [1.06, 8.45, 0.32], [4.68, 5.91, 0.82], [7.77, 3.45, 9.53], [0.06, 0.31, 1.06], [10.09, 8.95, 2.45], [5.08, 0.57, 4.33], [5.84, 3.14, 3.81], [2.12, 6.1, 1.11], [4.58, 0.19, 9.97], [8.67, 9.28, 7.3], [5.18, 7.22, 7.47], [9.69, 4.07, 2.29], [10.43, 6.13, 0.51], [4.54, 2.43, 0.59], [8.77, 4.62, 4.6], [3.34, 4.06, 2.22], [2.86, 2.57, 7.44], [1.93, 2.59, 0.53], [6.82, 5.73, 10.29], [5.36, 10.64, 1.77], [10.73, 3.77, 10.06], [3.57, 9.5, 3.3], [1.35, 10.16, 6.26], [5.08, 2.47, 8.85], [8.46, 7.13, 5.78], [2.62, 7.24, 7.85], [10.27, 8.79, 5.05], [7.47, 2.99, 1.37], [7.44, 1.51, 4.91], [4.56, 4.64, 7.62], [0.39, 8.56, 8.47], [10.12, 6.52, 3.42], [0.52, 4.49, 4.45], [2.28, 10.45, 9.54], [6.89, 5.64, 2.17], [10.41, 3.57, 7.01], [0.67, 2.37, 2.86]], "Si": [[5.83, 1.9, 4.84], [4.44, 3.05, 7.5], [3.92, 6.06, 4.91], [7.8, 2.4, 10.79], [3.07, 8.09, 3.86], [1.67, 1.37, 3.62], [0.21, 10.35, 5.21], [10.08, 4.9, 3.63], [5.65, 5.72, 7.01], [3.82, 8.08, 7.08], [1.04, 7.18, 8.04], [7.64, 5.06, 9.1], [1.02, 6.89, 0.28], [3.22, 2.6, 1.51], [10.42, 10.56, 2.46], [6.24, 6.31, 0.84], [10.42, 5.34, 9.92], [8.19, 10.21, 8.58], [4.32, 0.06, 2.96], [8.45, 0.33, 4.56], [8.65, 8.68, 5.84], [10.73, 7.97, 3.56], [5.16, 1.65, 10.2], [3.74, 9.77, 9.32], [3.48, 5.64, 1.86]], "Zr": [[1.44, 3.73, 6.0], [5.99, 9.56, 0.14], [0.02, 2.58, 1.02], [9.82, 2.21, 8.51], [7.44, 4.02, 3.02], [2.17, 0.51, 7.59], [9.18, 5.46, 6.69], [0.3, 9.96, 9.96]]}}, "density": {"method": "The volume that VASP's r²SCAN+rVV10 gave after the learned potential's quench.", "known_error": "It was 4% from the measured density (root mean square) in 45 oxide glasses and dense films.", "g_per_cm3": 3.13}, "thermal_conductivity": {"method": "Calculated by the harmonic theory of Allen and Feldman, in r²SCAN+rVV10 without spin, by our plane-wave PAW DFT code. That relaxed the cell's atoms again at its volume, to 0.003 eV/Å, and found its force constants by perturbation theory, at 500 eV and Γ. They were interpolated to 4×4×4 wavevectors, with the long-ranged forces of the Born charges. A mode's diffusivity sums its couplings to the others by the heat flux, and we gave that sum's delta function a Gaussian's standard deviation of 1.5 meV, which is four spacings of the lower half of the modes. The modes have Bose–Einstein statistics, and the structure is frozen at every temperature. Anharmonicity, the long free paths of sound waves, any electrons' heat and a film's interfaces are left out.", "known_error": "It usually reads low, and it failed its check on films. For about 55 bulk oxide glasses at room temperature, it gave a median 0.8 of the measured value, and 0.65 to 1.1 for eight in ten. About a quarter of those were measured as diffusivities, which we multiplied by our own heat capacities. For 19 oxide and nitride films the median was 0.8 too, but that range was 0.5 to 1.6, and it predicted the changes between one laboratory's films no better than assuming none. In–Zn and In–Ga–Zn oxides read 0.45 to 0.75, and no oxide of Hf or Zr could be checked. Other temperatures are nearly unchecked, and the cold values can be much lower still, as Si₃N₄'s was at 100 K.", "at_300_k_w_per_m_k": 0.834, "along_x_y_and_z_at_300_k_w_per_m_k": [0.812, 0.861, 0.829], "by_temperature_w_per_m_k": {"100 K": 0.403, "150 K": 0.569, "200 K": 0.686, "250 K": 0.771, "300 K": 0.834, "400 K": 0.921, "500 K": 0.976, "600 K": 1.01}}, "dielectric_response": {"method": "Perturbation theory in r²SCAN+rVV10 by our DFT code, on a shifted 2×2×2 mesh, with the ions' part from the harmonic modes at Γ. One soft mode can dominate that part in a cell.", "known_error": "These weren't themselves checked against measurements. In 356 oxide cells both constants were a median 2% above those of a method in VASP, whose static constant erred by about 25% against measured oxides. That one was 1.6 to 1.8 times too high for five of nine films with much La or Zr, and only 0.4 to 0.6 of the four highest measured constants, those of Nb₂O₅, SrTa₂O₆, LaLuO₃ and a bismuth borate.", "electronic_dielectric_constant": 2.94, "static_dielectric_constant": 6.95, "mean_born_charges_e": {"N": -2.22, "O": -1.9, "Si": 3.37, "Zr": 4.49}}, "run_times": ["r²SCAN+rVV10 relaxation, perturbation theory with a field and Allen–Feldman sums in our DFT code (95 atoms): 387 s on 16 vCPUs (AMD EPYC)."]}